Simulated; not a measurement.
{"formula": "LaSCl", "space_group": "P4/nmm", "property": "refractive index and optical absorption", "method": {"name": "r²SCAN+rVV10 by independent particles, moved to HSE06's gap, without excitons, local fields, phonons or spin–orbit coupling", "program": "dft", "known_error": "In our tests on 54 crystals with direct gaps over 1.2 eV, it missed the refractive index measured below the gap by 3% on average, while Abbe numbers were about a quarter too high, and absorption near the edge was often only half the measured."}, "notes": ["r²SCAN+rVV10 misplaces the f levels of La, so the transitions from or to them are unreliable.", "The onsets share the error of HSE06's gap. In our tests on 150 semiconductors to which it gave 1 to 4 eV, HSE06 missed the measured gap by 0.3 eV on average, and was up to about 1 eV too narrow in ionic ones.", "Coordinates of k are in the reciprocal axes of the conventional cell.", "The remaining notes are on the crystal's structure and ground state.", "The gap in r²SCAN+rVV10 is typically 20 to 30% too narrow, by our tests."], "structure": {"origin_choice": 2, "cell": {"a": 4.85, "c": 6.892}, "sites": [["La", "2c", 0.25, 0.25, 0.2163], ["S", "2a", 0.75, 0.25, 0], ["Cl", "2b", 0.75, 0.25, 0.5]], "relaxed_in": "r²SCAN+rVV10", "starting_structure": "a calculated one from the Materials Project"}, "values": {"refractive_index_at_long_wavelengths": 2.18, "electronic_permittivity": 4.75, "refractive_index_at_589_nm": 2.27, "refractive_index_at_589_nm_by_polarisation": {"across c": 2.3, "along c": 2.19}, "birefringence_at_long_wavelengths": 0.086, "birefringence_at_589_nm": 0.108, "abbe_number": 18, "onset_of_direct_absorption_at_1_per_μm_eV": 4.05, "onset_above_band_gap_eV": 0.31, "onset_of_direct_absorption_at_10_per_μm_eV": 4.14, "direct_absorption_at_589_nm_per_μm": 0, "efficiency_of_an_ideal_solar_cell_0.5_μm_thick_by_direct_absorption_percent": 0.0}, "ground_state": {"method": "r²SCAN+rVV10", "program": "dft", "energy_above_hull_meV_per_atom": 29, "magnetic_order": "none"}, "notes_on_the_results": {"notes": ["Every transition is moved up by 0.74 eV, which makes the least direct gap 3.99 eV, as in HSE06. The band gap in HSE06 is 3.74 eV, and without phonons nothing is absorbed between the two.", "The transition across r²SCAN+rVV10's least direct gap, at a point near k = (0.29, 0.29, 0.5), is forbidden or nearly so: its Kane energy 2|p|²/m is under 0.01 eV. The first transition at that point whose mean Kane energy is 1 eV or more lies 2.51 eV higher.", "Some polarisation reaches 1 per μm at 4.04 eV, and at 4.35 eV all of them do, a spread of 0.31 eV. By axis, it is first reached at 4.04 eV across c and 4.35 eV along c.", "Up to 11 eV, the mean ε₂, smoothed by 0.1 eV, has peaks of 6.9 at 6.7 eV, 8.4 at 8.1 eV and 2.3 at 10.5 eV.", "The remaining notes are on the crystal's structure and ground state.", "The crystal's relaxation began in space group Pbcm with 72 atoms in the primitive cell, and ended within 0.03 Å of the higher symmetry of space group P4/nmm.", "Another structure of this formula, one built by analogy with a form of DySCl, in space group P2_1/c, lies 18 meV per atom below the crystal."]}, "run_times": {"this_property": ["HSE06 single point with band energies (6 atoms, 32 k-points, bands at 3 k-points): 19 s on 16 vCPUs (Intel Xeon).", "r²SCAN+rVV10 single point with independent-particle optics (6 atoms, 96 k-points, 48-point k-mesh for the optics, 78 bands, k·p interpolation between the k-points): 33 s on 4 vCPUs (Intel Xeon).", "r²SCAN+rVV10 single point with independent-particle optics (6 atoms, 96 k-points, 1 k-point for the optics, 38 empty bands): 13 s on 4 vCPUs (Intel Xeon).", "Together these used 8.1 vCPU-minutes."]}}